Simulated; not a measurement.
{"formula": "Ba2V2Te2O11", "space_group": "P2_1/m", "property": "the gap in a hybrid whose exact exchange follows the crystal's screening at every distance", "method": {"name": "a range-separated dielectric-dependent hybrid, starting from the crystal as relaxed in r²SCAN", "program": "dft", "run_in": "DD-RSH-CAM with spin–orbit coupling", "in_general": "DD-RSH-CAM (Chen et al., 2018, Phys. Rev. Materials 2, 073803) has full exact exchange at short range, and at long range a share 1/ε∞, by r²SCAN. Elements beyond Ni bring spin–orbit coupling, except beside some lanthanides. Zero-point motion is omitted. On 37 semiconductors without O or Cu, at measured cells, its mean error was 0.16 eV, and plain HSE06's 0.22. Many oxides' gaps are 0.5 to 1 eV too wide. The DFT code gives the permittivity, the screening and the levels. Our own scripts fit the range, and find the band edges, taking levels between the k-mesh's points from a like hybrid of shorter range.", "caveats": ["Where a band edge is made of d levels whose shell isn't full, DD-RSH-CAM's gap can be far too wide: by 1 to 3 eV in the monoxides from MnO to NiO (Liu et al., 2020, J. Phys.: Condens. Matter 32, 015502). In our tests it is 0.7 eV too wide in TiO₂, whose shell is empty, and in LiCoO₂, whose cobalt has no moment, it is 6.5 eV where HSE06 gives 4.2."]}, "notes": ["The DFT code calculated the crystal as relaxed in r²SCAN, with no atom moved, and made its orbitals self-consistent in the dielectric-dependent hybrid DD-RSH-CAM. Here its share of exact exchange falls from 100% at short range to 26.7% at long range, and the rest is PBE's. The share is half way down when two electrons are 0.36 Å apart.", "Where a band edge is made of d levels whose shell isn't full, DD-RSH-CAM's gap can be far too wide: by 1 to 3 eV in the monoxides from MnO to NiO (Liu et al., 2020, J. Phys.: Condens. Matter 32, 015502). In our tests it is 0.7 eV too wide in TiO₂, whose shell is empty, and in LiCoO₂, whose cobalt has no moment, it is 6.5 eV where HSE06 gives 4.2."], "values": {"band_gap_by_DD-RSH-CAM_in_eV": 6.09, "excess_of_the_least_direct_gap_over_the_band_gap_by_DD-RSH-CAM_in_eV": 0.05, "electronic_permittivity_by_r²SCAN": 3.74, "inverse_range_of_the_screening_in_Å⁻¹": 1.32}, "structure": {"cell": {"a": 7.525, "b": 7.684, "c": 9.629, "beta": 93.81}, "sites": [["Ba", "2e", 0.1313, 0.25, 0.3556], ["Ba", "2e", 0.8662, 0.25, 0.9275], ["V", "2e", 0.3887, 0.25, 0.0754], ["V", "2e", 0.6854, 0.25, 0.5131], ["Te", "4f", 0.289, 0.0359, 0.7382], ["O", "2e", 0.1959, 0.25, 0.6464], ["O", "2e", 0.3385, 0.25, 0.8896], ["O", "2e", 0.4846, 0.25, 0.4346], ["O", "2e", 0.6145, 0.25, 0.1175], ["O", "2e", 0.6787, 0.25, 0.6832], ["O", "4f", 0.082, 0.5195, 0.8195], ["O", "4f", 0.1949, 0.5676, 0.5507], ["O", "4f", 0.2957, 0.0751, 0.1422]], "relaxed_in": "r²SCAN", "starting_structure": "a measured one from the Crystallography Open Database"}, "notes_on_the_results": {"notes": ["The share at long range is the inverse of the electronic permittivity, which by perturbation theory in r²SCAN is 3.74, the mean of the principal values 3.40, 3.91 and 3.93.", "The inverse range, μ = 1.32 Å⁻¹, is fitted to the screening, as calculated at 1252 wavevectors in the random-phase approximation on r²SCAN's bands.", "Band gap in DD-RSH-CAM, with spin–orbit coupling: 6.09 eV, indirect, from the zone-boundary point k = (0.5, 0, 0) to the zone-boundary point k = (0.5, 0, −0.5). The least direct gap is 6.14 eV, at the zone-boundary point k = (0.5, 0, −0.5). Without the coupling the band gap is 6.11 eV. The change that the coupling makes was found on a coarser k-mesh. Here k is in the reciprocal axes of the conventional cell."]}, "run_times": {"this_calculation": ["r²SCAN DFPT permittivity and Born charges with their ground state (34 atoms, 3×3×3 k-mesh, further k-points of its own for the field's response): 19 s on 16 vCPUs (AMD EPYC).", "RPA@r²SCAN dielectric matrix at one q-point with its ground state (34 atoms, 1 k-point, 2,317 empty bands, 100 eV screening cutoff): 43 s on 16 vCPUs (AMD EPYC).", "DD-RSH-CAM single point, 2 runs (34 atoms): 1.9 min (8 k-points) and 3.4 min (12 k-points) on 16 vCPUs (AMD EPYC).", "DD-RSH-CAM's screened stand-in single point with band energies, 2 runs (34 atoms): 3.2 min (8 k-points, bands at 4 k-points) and 3.8 min (12 k-points, bands at 6 k-points) on 16 vCPUs (AMD EPYC).", "r²SCAN+SOC single point with band energies (34 atoms, 12 k-points, with a search for the band edges over many further k-points): 33 s on 16 vCPUs (AMD EPYC).", "DD-RSH-CAM+SOC single point (34 atoms, 8 k-points): 9.2 min on 32 vCPUs (AMD EPYC).", "DD-RSH-CAM's screened stand-in+SOC single point with band energies (34 atoms, 8 k-points, bands at 1 k-point): 48 min on 8 vCPUs (Intel Xeon).", "Together these used 15 vCPU-hours."]}}